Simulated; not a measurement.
{"material": "amorphous Ta₆₂Hf₃₈ oxide", "family": "optical oxide films and glasses", "design": {"base": "Ta", "second": "Hf", "second_percent": 38, "third": null, "third_percent": 0, "fourth": null, "fourth_percent": 0}, "nominal_atomic_percent": {"Hf": 11.48, "O": 69.79, "Ta": 18.73}, "method": "One cell of this glass, which learned potentials quenched from the melt and DFT then relaxed. One cell's values scatter about the glass's. Springs kept the hot anions from pairing. So fast a quench leaves more disorder than a real glass has, and the composition may really crystallise or unmix. VASP then calculated the cells in r²SCAN+rVV10 at one k-point, without spin. A cell counts as relaxed if no force is over 0.15 eV/Å. A learned potential proposes how the ions follow a strain or a field, and directions in which it slides are pinned. That can leave one cell's modulus a fifth too high. The moduli are Voigt's averages, an upper bound. Neighbours are counted within 1.32 times the cation's usual distance to its three nearest anions, and their means are over the cations. The mean bond length averages each kind of bond's median. The formation energy is from the elements' crystals and molecules, whose runs had their own cutoff and k-meshes, with no correction. The electrons' responses are plain r²SCAN's. The spectrum is of independent electrons on a finer mesh, with the empty bands raised by HSE06's shift. Tauc's line is fitted where α is 30,000 to 200,000 per cm, and no gap is given where it ends well below the cells' lowest transitions. The index is at 633 nm, from ε∞ in a finite field, with that spectrum's dispersion.", "check_against_measurements": {"summary": "Against measurements on dense films and bulk glasses of oxides and oxynitrides, this method's mean error, and its root-mean-square error in a change, were: density 1% low and 5% (45 cases); Young's modulus 18% low and 21% (29 cases); index 1% high and 3% (34 cases); dielectric constant κ 3% low and 37% (76 cases); Tauc gap 13% low and 23% (31 cases, and 1 with no value). Over amorphous materials of all sorts, they were 1% high and 2% for 50 bond lengths, and 1% high and 13% for 53 coordination numbers. No formation energy or thermal conductivity was compared.", "properties": {"density": {"bar": "met", "least_change_taken_as_resolved": "12%"}, "Young's modulus": {"bar": "missed, with an error in a change of 21% (23% among films), against a bar of 11% and 64% for predicting no change", "least_change_taken_as_resolved": "26%"}, "refractive index": {"bar": "missed, with an error in a change of 4.1% among films, against a bar of 3.5% and 19% for predicting no change", "least_change_taken_as_resolved": "7%"}, "dielectric constant κ": {"bar": "missed, with an error in a change of 37% (45% among films), against a bar of 15% and 90% for predicting no change", "least_change_taken_as_resolved": "57%"}, "Tauc gap": {"bar": "missed, with an error in a change of 23%, against a bar of 9% and 39% for predicting no change", "least_change_taken_as_resolved": "26%"}, "mean bond length": {"bar": "missed, with an error in a change of 2.7% among films, against a bar of 2% and 22% for predicting no change", "least_change_taken_as_resolved": "4%"}, "mean coordination number": {"bar": "missed, with an error in a change of 13% (15% among films), against a bar of 10% and 69% for predicting no change", "least_change_taken_as_resolved": "17%"}}}, "atoms_in_the_cell": {"Hf": 11, "O": 67, "Ta": 18}, "density_g_per_cm3": 8.409, "youngs_modulus_gpa": 119.862, "mean_coordination": 6.069, "mean_bond_length_angstrom": 2.033, "formation_energy_ev_per_atom": -3.273, "static_dielectric_constant": 19.976, "refractive_index": 2.127, "tauc_gap_ev": 4.799, "bulk_modulus_gpa": 107.055, "shear_modulus_gpa": 45.631, "electronic_dielectric_constant": 4.355, "hse06_gap_between_levels_at_gamma_ev": 4.802, "failures": [], "structure_from_the_learned_potential": {"cubic_cell_side_angstrom": 10.802, "positions_angstrom": {"Hf": [[9.309, 6.371, 3.441], [4.422, 0.449, 2.487], [1.442, 9.935, 1.81], [6.461, 5.332, 1.508], [5.677, 8.217, 8.251], [2.571, 8.478, 9.032], [3.337, 7.363, 2.623], [9.077, 4.875, 9.8], [6.512, 7.943, 4.253], [7.583, 10.74, 2.846], [2.287, 2.891, 2.214]], "O": [[9.852, 7.185, 1.626], [5.866, 4.562, 3.216], [3.627, 0.081, 4.342], [6.15, 1.398, 3.307], [0.431, 1.98, 9.672], [10.173, 2.173, 4.383], [4.295, 3.583, 5.666], [6.415, 4.884, 6.094], [10.692, 5.435, 10.68], [10.66, 7.488, 4.698], [8.533, 8.752, 3.668], [10.021, 9.666, 6.459], [6.008, 1.4, 9.695], [7.829, 3.074, 4.167], [2.013, 6.527, 9.775], [4.7, 0.431, 6.779], [8.617, 0.214, 4.629], [9.738, 7.986, 10.013], [0.069, 10.37, 8.76], [4.808, 7.194, 3.89], [4.064, 2.583, 3.177], [2.628, 10.462, 9.258], [1.679, 3.282, 4.061], [8.663, 1.601, 1.969], [0.122, 2.852, 1.638], [3.04, 3.879, 0.419], [8.232, 9.623, 1.181], [6.331, 7.981, 6.275], [10.751, 0.063, 0.881], [3.486, 9.361, 2.037], [1.431, 8.721, 10.789], [8.0, 1.025, 7.32], [6.484, 2.132, 5.862], [2.271, 6.009, 1.328], [2.399, 6.081, 4.011], [8.433, 4.736, 2.186], [3.477, 6.069, 6.623], [1.312, 2.418, 6.936], [0.819, 5.201, 6.213], [6.108, 6.2, 8.118], [1.294, 7.948, 2.33], [1.839, 0.018, 6.727], [6.887, 8.527, 10.13], [7.729, 6.037, 10.702], [10.261, 4.709, 3.915], [8.794, 3.113, 10.445], [0.462, 10.189, 3.595], [5.567, 4.262, 0.061], [4.28, 7.545, 9.645], [6.012, 9.709, 3.554], [3.91, 4.723, 8.937], [8.593, 0.516, 10.097], [2.314, 0.944, 2.107], [1.009, 7.904, 7.723], [6.054, 10.752, 1.176], [8.509, 7.849, 7.662], [3.916, 8.823, 7.457], [6.315, 10.166, 8.484], [4.273, 1.676, 0.742], [9.573, 3.142, 6.505], [8.013, 6.488, 4.95], [8.774, 5.203, 7.856], [7.303, 7.126, 2.228], [5.472, 3.06, 8.103], [3.086, 2.132, 8.971], [4.681, 6.442, 1.235], [2.47, 8.485, 5.253]], "Ta": [[1.952, 6.651, 5.643], [0.786, 6.998, 0.598], [4.806, 4.692, 7.103], [0.541, 3.42, 5.583], [9.388, 3.193, 2.893], [6.127, 1.244, 7.636], [1.612, 1.064, 8.446], [6.949, 10.547, 10.358], [10.206, 8.782, 8.165], [7.634, 6.295, 6.868], [3.312, 10.094, 5.955], [9.961, 1.607, 0.213], [8.305, 7.853, 0.53], [4.499, 2.775, 10.102], [10.056, 9.321, 4.645], [5.598, 3.053, 4.259], [3.574, 5.683, 10.559], [8.479, 1.907, 5.642]]}}, "structure_relaxed_by_dft": {"cubic_cell_side_angstrom": 10.751, "positions_angstrom": {"Hf": [[9.426, 6.4, 3.509], [4.361, 0.481, 2.435], [1.404, 9.898, 1.917], [6.415, 5.296, 1.515], [5.611, 8.176, 8.18], [2.452, 8.626, 8.929], [3.232, 7.319, 2.728], [9.049, 4.832, 9.759], [6.488, 7.855, 4.186], [7.503, 10.696, 2.813], [2.298, 2.905, 2.119]], "O": [[9.712, 7.118, 1.614], [5.859, 4.587, 3.25], [3.581, 0.224, 4.303], [6.09, 1.39, 3.295], [0.455, 1.809, 9.61], [10.12, 2.138, 4.336], [4.237, 3.542, 5.66], [6.366, 4.829, 6.031], [10.651, 5.402, 10.653], [10.616, 7.511, 4.854], [8.544, 8.677, 3.65], [9.898, 9.756, 6.557], [5.938, 1.355, 9.641], [7.785, 3.06, 4.131], [1.874, 6.626, 9.664], [4.674, 0.408, 6.72], [8.553, 0.202, 4.604], [9.753, 7.918, 9.984], [0.423, 10.034, 8.812], [4.812, 7.044, 3.829], [4.048, 2.644, 3.101], [2.877, 10.527, 9.257], [1.683, 3.268, 3.976], [8.576, 1.605, 1.935], [0.105, 2.827, 1.59], [3.1, 3.962, 0.414], [8.136, 9.59, 1.149], [6.315, 7.91, 6.219], [10.622, 0.002, 0.994], [3.427, 9.302, 2.139], [1.536, 8.752, 0.094], [7.977, 1.05, 7.304], [6.453, 2.127, 5.835], [2.199, 6.076, 1.302], [2.278, 6.011, 4.023], [8.415, 4.76, 2.185], [3.45, 6.039, 6.623], [1.323, 2.292, 6.826], [0.864, 5.125, 6.206], [6.058, 6.164, 8.06], [1.111, 7.902, 2.395], [1.86, 10.605, 6.742], [6.814, 8.464, 10.048], [7.676, 5.99, 10.627], [10.237, 4.666, 3.94], [8.793, 3.052, 10.367], [0.517, 10.177, 3.764], [5.814, 3.982, 0.171], [4.165, 7.603, 9.587], [5.979, 9.644, 3.582], [4.009, 4.771, 8.987], [8.573, 0.444, 9.992], [2.258, 0.956, 2.095], [1.004, 7.772, 7.492], [5.984, 10.707, 1.175], [8.481, 7.767, 7.617], [3.865, 8.75, 7.364], [6.303, 10.098, 8.403], [4.132, 1.672, 0.707], [9.543, 3.166, 6.447], [7.994, 6.411, 4.88], [8.72, 5.157, 7.819], [7.179, 7.167, 2.149], [5.471, 3.06, 8.081], [3.076, 2.274, 8.857], [4.628, 6.37, 1.191], [2.63, 8.392, 4.997]], "Ta": [[1.901, 6.646, 5.683], [0.685, 7.068, 0.585], [4.775, 4.668, 7.084], [0.573, 3.369, 5.5], [9.324, 3.197, 2.851], [6.091, 1.234, 7.594], [1.736, 1.069, 8.388], [6.892, 10.478, 10.293], [10.187, 8.646, 8.095], [7.583, 6.225, 6.801], [3.329, 10.019, 5.837], [9.906, 1.54, 0.209], [8.191, 7.793, 0.541], [4.517, 2.84, 10.081], [9.956, 9.377, 4.727], [5.555, 3.058, 4.246], [3.443, 5.851, 10.46], [8.447, 1.917, 5.618]]}}, "run_times": ["melt and quench on the learned potential PET-MAD-S 1.6 (with VASP's single points, to correct its pressure), 6 runs (96 atoms): 3,017 to 8,851 s each on 4 vCPUs (AMD EPYC, Intel Xeon).", "r²SCAN+rVV10 relaxation in VASP, 6 runs (96 atoms): 338 to 1,571 s each on 16 vCPUs (AMD EPYC, Intel Xeon).", "r²SCAN response to a field in VASP, 4 runs (96 atoms): 864 to 2,220 s each on 16 vCPUs (AMD EPYC, Intel Xeon).", "r²SCAN+rVV10 force constants in VASP, 4 runs (96 atoms): 497 to 602 s each on 16 vCPUs (AMD EPYC, Intel Xeon).", "r²SCAN+rVV10 elastic constants in VASP, 6 runs (96 atoms): 756 to 1,607 s each on 16 vCPUs (AMD EPYC, Intel Xeon).", "HSE06 levels in VASP, 4 runs (96 atoms): 157 to 343 s each on 16 vCPUs (AMD EPYC, Intel Xeon).", "r²SCAN optical spectrum in VASP, 4 runs (96 atoms): 509 to 710 s each on 16 vCPUs (AMD EPYC, Intel Xeon).", "r²SCAN response to a field in VASP (again, by damped steps, as the Born charges had missed their sum rule) (96 atoms): 2,935 s on 16 vCPUs (AMD EPYC)."]}